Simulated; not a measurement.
{"formula": "YMgIr2Ga2", "space_group": "P-3m1", "property": "plasma frequency and Fermi velocity", "method": {"name": "r²SCAN", "program": "The DFT code and BoltzTraP2 26.3.1", "known_error": "In our tests on 28 metals, its plasma frequencies missed the measured ones by 13% in the median and were mostly too high, most of all in the magnets Fe and FeSn, at 1.7 and 2.6 times the measured."}, "notes": ["BoltzTraP2 interpolated the bands from 4642 irreducible k-points. The sums over the Fermi surface are at 300 K, without spin–orbit coupling. The plasma frequency is Drude's, unscreened. All electrons are taken to have one mean free path λ, which isn't calculated. Correlations that make electrons heavier are left out."], "values": {"plasma_frequency_eV": 3.78, "rms_fermi_velocity_1e5_m_per_s": 6.7, "resistivity_times_mean_free_path_1e-16_ohm_m2": 24.5, "lowest_plasma_frequency_eV": 1.96, "highest_plasma_frequency_eV": 4.42, "resistivity_times_mean_free_path_along_best_axis_1e-16_ohm_m2": 18.5, "resistivity_times_mean_free_path_along_worst_axis_1e-16_ohm_m2": 69.8}, "structure": {"cell": {"a": 4.316, "c": 6.544}, "sites": [["Y", "1a", 0, 0, 0], ["Mg", "1b", 0, 0, 0.5], ["Ir", "2d", "1/3", "2/3", 0.3224], ["Ga", "2d", "1/3", "2/3", 0.7197]], "relaxed_in": "r²SCAN", "starting_structure": "a calculated one from the Alexandria database"}, "ground_state": {"method": "r²SCAN", "program": "dft", "energy_above_hull_meV_per_atom": 18, "magnetic_order": "none"}, "notes_on_the_results": {"notes": ["The plasma frequency is 4.42 eV in the ab plane and 1.96 along c, with a root mean square of 3.78. On their own k-mesh, these sums have 0.21 states per eV and atom at the Fermi level.", "The resistivity times λ is 18.5 × 10⁻¹⁶ Ω m² in the ab plane and 69.8 along c, with a harmonic mean of 24.5."]}, "run_times": {"this_property": ["r²SCAN single point with band energies, 2 runs (6 atoms, 450 k-points): 13 s (bands at 94 k-points) and 18 s (bands at 238 k-points) on 4 vCPUs (AMD EPYC).", "r²SCAN single point with band energies, 8 runs (6 atoms, 450 k-points): from 8 s (bands at 320 k-points) to 21 s (bands at 2,321 k-points) on 16 vCPUs (AMD EPYC), summing to 1.7 min.", "BoltzTraP2, band interpolation and Boltzmann transport, 4 runs (6 atoms, 4 bands): from 5 s (94 irreducible k-points) to 16 s (1,676 irreducible k-points) on 4 vCPUs (AMD EPYC), summing to 32 s.", "BoltzTraP2, band interpolation and Boltzmann transport (6 atoms, 4 bands, 4,642 irreducible k-points): 99 s on 32 vCPUs (AMD EPYC).", "Together these used 85 vCPU-minutes."]}}